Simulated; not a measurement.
{"title": "The residual resistivity of Zr3Al (L12) with a long-range order of 0.00", "composition, at.%": {"Zr": 75.0, "Al": 25.0}, "the perfect crystal": "Zr3Al (L12), Pm-3m (221)", "series": ["The residual resistivity of Zr3Al (L12) as it loses its order", "The residual resistivity of aluminides with a long-range order of about 0"], "method": "The Kubo–Greenwood formula, summed by our own script on the levels and velocities of plane-wave PAW DFT in VASP 6.6.1, in r²SCAN, PBEsol and LDA, all on structures that PBEsol relaxed at 400 eV on 2×2×2 k-points. Each method has one self-consistent run on each cell, on 8 other inequivalent k-points, at 400 eV, with a Gaussian smearing of 0.1 eV and the PBE PAW datasets Al and Zr_sv. The runs have no spin, and no moments were tried. A periodic cell conducts perfectly by itself, so each one's conductivity, as a mean over directions, was summed with an added scattering rate η of 0.1 to 0.5 eV (a Lorentzian's half width), and fitted to 1/(ρ + aη) + cη. The result is the cells' mean ρ, and the extrapolation is our own. The atoms are at rest, so it leaves out phonons, as well as grain boundaries, surfaces, spin–orbit coupling and localisation beyond the cell.", "structures found by": "Three supercells of different shapes each had 156 Zr and 52 Al sites. In each, 39 random atoms of each element swapped places. The long-range order is 1 less the shares of each element's sites that hold the other, so that 0 is random. Each cell was shaken and relaxed on the learned potential PET-MAD, and PBEsol then relaxed its atoms and its cell. The disorder is frozen in, and wasn't annealed. We didn't calculate whether the crystal would hold so much, or would hold it in this form, so a real film may instead have other defects, clusters or a second phase.", "our tests": "We compared about 680 of our results with about 3 defects for each 100 sites, in PBEsol, with the dilute limit by another method and program, which they needn't match exactly. In hosts with ample carriers, about 530 defects with no spin gave a median of 0.99 times that limit, with four fifths between 0.78 and 1.22 times, and all between 0.3 and 2.5. Another 70 weak scatterers, whose limit is under 5 µΩ·cm, gave 0.8 to 2.3 times, and 34 that were run with spin 0.2 to 1.9. In semimetals and other hosts with few carriers, 46 gave 0.1 to 3.3 times. That leaves out the cases that we call unresolved and ten whose guests lay in another place, and no larger amount was compared. The functionals share these errors, so their spread is no bound on them.", "lab check": "This method narrowly passed its lab check on crystals. r²SCAN (or PBEsol, for three with moments) was off by a factor of 1.32 on average, where our limit for passing is 1.35, against the measured residual resistivities of 21 crystals with 2 to 26% of vacancies or solutes. It gave 0.6 to 1.3 times the measured value, but 3.5 times for one nitride whose perfect crystal is unstable. It put in the right order all ten pairs that differ only in amount, and whose measured values differ by over 20%. None had interstitials or exchanged atoms, and none was of NiAl, TiN, Ru, Mo, Rh or Ir.", "doubts": ["Some of these results are doubtful; see the notes after them."], "results": {"r²SCAN": {"the residual resistivity, in µΩ·cm": 123, "the same from each cell alone, µΩ·cm": [119, 129, 121], "the same from η of 0.2 to 0.6 eV, µΩ·cm": 123, "states at the Fermi level, per eV and atom": 0.99, "the perfect crystal's states there": 0.66, "energy over the perfect crystal, eV per atom": 0.149}, "PBEsol": {"the residual resistivity, in µΩ·cm": 113, "the same from each cell alone, µΩ·cm": [110, 118, 111], "the same from η of 0.2 to 0.6 eV, µΩ·cm": 113, "states at the Fermi level, per eV and atom": 1.1, "the perfect crystal's states there": 0.67, "energy over the perfect crystal, eV per atom": 0.147}, "LDA": {"the residual resistivity, in µΩ·cm": 111, "the same from each cell alone, µΩ·cm": [108, 116, 109], "the same from η of 0.2 to 0.6 eV, µΩ·cm": 111, "states at the Fermi level, per eV and atom": 1.1, "the perfect crystal's states there": 0.66, "energy over the perfect crystal, eV per atom": 0.151}}, "the methods' range, as % of their mean": 10, "the relaxed cells, in PBEsol": {"density, g/cm³": 6.04, "the perfect crystal's density, g/cm³": 6.15, "swelling over the perfect crystal with as many sites, % by volume (unsure by 0.5 points or more)": 1.8, "the largest principal strain of any cell against the perfect crystal, at equal volumes, % (unsure by up to 2 points)": 5.5, "rms move of the atoms from their sites, Å": 0.21, "shortest and typical distance from an atom of the first element to the nearest of the second, Å": {"Al–Al": [2.75, 2.98], "Al–Zr": [2.74, 2.94], "Zr–Zr": [2.81, 2.99]}}, "the first cell": {"vectors, Å": [[-0.001, -13.007, -8.751], [-0.002, -8.662, 13.113], [-17.414, -0.002, 0.001]], "atoms, Å": [["Al", -10.88, -17.33, 2.18], ["Al", -13.04, -10.7, -2.17], ["Al", -13.04, -10.79, 2.22], ["Al", -10.95, -12.97, 2.21], ["Al", -13.03, -13.04, 0.09], ["Al", -13.03, -13.02, 4.34], ["Al", -13.08, -13.03, 8.76], ["Al", -13.07, -8.6, -4.23], ["Al", -13.14, -6.48, 2.3], ["Al", -10.94, -6.46, 0.07], ["Al", -13.09, -6.45, 6.51], ["Al", -10.91, -6.48, 4.33], ["Al", -10.89, -6.56, 8.62], ["Al", -13.08, -2.23, 2.18], ["Al", -10.89, -2.24, 0.02], ["Al", -13.1, -4.39, 4.31], ["Al", -13.08, -10.88, -6.62], ["Al", -8.77, -15.2, 2.2], ["Al", -6.6, -17.38, 6.48], ["Al", -8.85, -10.85, 2.17], ["Al", -8.78, -12.98, 4.32], ["Al", -8.71, -6.51, -2.11], ["Al", -6.54, -8.66, 6.46], ["Al", -8.76, -8.68, 4.33], ["Al", -8.79, -2.15, 2.12], ["Al", -6.42, -4.39, 2.21], ["Al", -8.82, -10.78, -6.56], ["Al", -6.56, -19.44, 4.34], ["Al", -2.17, -15.06, -0.06], ["Al", -2.11, -17.3, 6.64], ["Al", -4.44, -17.3, 4.22], ["Al", -4.39, -10.85, -2.19], ["Al", -2.17, -10.88, -0.04], ["Al", -2.13, -10.9, 4.4], ["Al", -4.35, -6.55, -2.14], ["Al", -4.32, -8.63, 8.73], ["Al", -4.33, -2.15, 2.21], ["Al", -2.28, -4.39, 2.22], ["Al", -4.32, -4.32, 4.33], ["Al", -15.16, -17.31, 2.08], ["Al", -17.32, -17.26, -0.07], ["Al", -17.37, -12.97, -4.35], ["Al", -17.19, -10.89, 2.21], ["Al", -15.19, -12.99, 2.18], ["Al", -17.31, -10.88, 6.58], ["Al", -15.23, -10.86, 8.7], ["Al", -17.39, -13.06, 8.78], ["Al", -15.13, -8.7, -2.1], ["Al", -15.22, -6.46, 0.09], ["Al", -15.25, -8.78, 6.54], ["Al", -0.01, -1.98, 2.26], ["Al", -15.17, -4.49, 2.24], ["Zr", -13.06, -15.26, 2.17], ["Zr", -10.92, -15.02, 0.19], ["Zr", -12.91, -17.48, -0.01], ["Zr", -13.04, -15.05, 6.57], ["Zr", -10.88, -15.05, 4.25], ["Zr", -11.06, -17.36, 6.59], ["Zr", -13.0, -17.32, 4.27], ["Zr", -11.02, -10.72, -4.38], ["Zr", -11.06, -12.96, -2.22], ["Zr", -13.01, -13.07, -4.51], ["Zr", -11.06, -10.88, 0.14], ["Zr", -13.08, -10.96, 6.61], ["Zr", -10.95, -10.92, 4.25], ["Zr", -10.82, -13.01, 6.58], ["Zr", -13.05, -10.9, 10.79], ["Zr", -10.86, -10.97, 8.71], ["Zr", -10.89, -4.4, -2.1], ["Zr", -13.2, -6.38, -2.17], ["Zr", -10.95, -6.52, -4.3], ["Zr", -10.97, -8.52, -2.09], ["Zr", -10.92, -8.53, 2.29], ["Zr", -13.1, -8.49, 0.06], ["Zr", -10.92, -8.58, 6.34], ["Zr", -13.15, -8.6, 4.49], ["Zr", -13.04, -19.5, 2.08], ["Zr", -10.93, -8.76, 10.95], ["Zr", -13.09, -8.6, 8.55], ["Zr", -10.97, -4.44, 2.21], ["Zr", -13.11, -4.35, 0.13], ["Zr", -13.02, -15.24, -2.06], ["Zr", -10.99, -15.25, -4.47], ["Zr", -10.93, -4.41, 6.4], ["Zr", -10.99, -19.48, 4.39], ["Zr", -10.96, -12.96, -6.64], ["Zr", -13.06, -0.17, 0.02], ["Zr", -6.71, -15.12, 0.1], ["Zr", -6.6, -17.37, 2.15], ["Zr", -8.87, -17.38, 0.01], ["Zr", -8.72, -15.24, 6.5], ["Zr", -6.74, -15.25, 4.29], ["Zr", -8.83, -17.42, 4.28], ["Zr", -8.83, -10.93, -2.17], ["Zr", -6.62, -10.74, -4.36], ["Zr", -6.53, -12.99, -2.28], ["Zr", -8.79, -12.99, -4.56], ["Zr", -6.67, -10.91, 0.03], ["Zr", -6.56, -12.99, 2.27], ["Zr", -8.8, -13.02, 0.03], ["Zr", -8.7, -10.73, 6.52], ["Zr", -6.72, -10.81, 4.37], ["Zr", -6.64, -13.04, 6.42], ["Zr", -8.72, -10.8, 10.94], ["Zr", -6.55, -10.67, 8.73], ["Zr", -6.53, -4.43, -2.16], ["Zr", -8.63, -13.14, 8.83], ["Zr", -6.5, -6.66, -4.4], ["Zr", -6.57, -8.67, -2.08], ["Zr", -8.74, -8.65, -4.34], ["Zr", -8.65, -6.5, 2.31], ["Zr", -6.44, -6.44, 0.09], ["Zr", -6.71, -8.79, 2.15], ["Zr", -8.87, -8.62, 0.03], ["Zr", -8.65, -6.53, 6.42], ["Zr", -6.44, -6.5, 4.32], ["Zr", -8.79, -19.54, 2.17], ["Zr", -6.51, -6.59, 8.63], ["Zr", -6.52, -8.62, 11.04], ["Zr", -8.83, -8.58, 8.66], ["Zr", -6.47, -2.25, 0.17], ["Zr", -8.72, -4.37, 0.11], ["Zr", -8.83, -15.12, -2.22], ["Zr", -6.5, -15.2, -4.54], ["Zr", -6.54, -17.26, -2.24], ["Zr", -8.71, -4.26, 4.18], ["Zr", -6.53, -12.85, -6.62], ["Zr", -8.75, -13.0, -8.64], ["Zr", -4.31, -15.14, 2.22], ["Zr", -2.22, -17.27, 1.96], ["Zr", -4.39, -17.17, -0.07], ["Zr", -4.39, -15.3, 6.44], ["Zr", -2.13, -15.33, 4.43], ["Zr", -2.15, -10.77, -4.37], ["Zr", -2.15, -12.94, -2.23], ["Zr", -4.41, -12.82, -4.48], ["Zr", -4.35, -10.89, 2.23], ["Zr", -2.12, -12.96, 2.15], ["Zr", -4.36, -12.94, -0.05], ["Zr", -4.42, -10.77, 6.61], ["Zr", -2.03, -12.92, 6.62], ["Zr", -4.22, -12.94, 4.46], ["Zr", -4.32, -10.76, 10.85], ["Zr", -2.21, -10.84, 8.74], ["Zr", -2.13, -4.46, -2.25], ["Zr", -4.44, -13.14, 8.74], ["Zr", -2.2, -6.56, -4.38], ["Zr", -2.2, -8.67, -2.02], ["Zr", -4.36, -8.72, -4.26], ["Zr", -4.34, -6.74, 2.28], ["Zr", -2.29, -6.43, 0.11], ["Zr", -2.03, -8.92, 2.15], ["Zr", -4.35, -8.81, -0.01], ["Zr", -4.36, -6.52, 6.49], ["Zr", -2.19, -6.41, 4.34], ["Zr", -2.12, -8.84, 6.55], ["Zr", -4.2, -8.84, 4.39], ["Zr", -4.41, -19.48, 2.2], ["Zr", -2.15, -6.54, 8.69], ["Zr", -2.16, -8.61, 10.94], ["Zr", -2.12, -2.22, 0.22], ["Zr", -4.31, -4.3, -0.05], ["Zr", -4.3, -15.18, -2.27], ["Zr", -2.17, -15.15, -4.53], ["Zr", -2.18, -17.25, -2.16], ["Zr", -4.3, -10.62, -6.72], ["Zr", -2.14, -19.24, 4.3], ["Zr", -2.14, -12.9, -6.56], ["Zr", -4.34, -13.05, -8.67], ["Zr", -17.39, -15.22, 2.07], ["Zr", -15.15, -15.02, 0.08], ["Zr", -17.38, -15.26, 6.64], ["Zr", -15.17, -15.04, 4.25], ["Zr", -15.03, -17.36, 6.58], ["Zr", -17.2, -17.32, 4.4], ["Zr", -17.27, -10.88, -2.18], ["Zr", -15.12, -10.8, -4.33], ["Zr", -15.07, -13.05, -2.32], ["Zr", -14.98, -10.94, 0.01], ["Zr", -17.41, -12.87, 0.09], ["Zr", -15.06, -10.96, 4.35], ["Zr", -15.29, -13.01, 6.61], ["Zr", -17.39, -12.92, 4.29], ["Zr", -0.02, -10.88, 10.91], ["Zr", -15.28, -4.27, -2.2], ["Zr", -17.26, -6.51, -2.09], ["Zr", -15.2, -6.59, -4.32], ["Zr", -17.41, -8.66, -4.16], ["Zr", -0.02, -6.57, 2.19], ["Zr", -15.16, -8.66, 2.23], ["Zr", -17.2, -8.86, 0.04], ["Zr", 0.0, -6.35, 6.56], ["Zr", -15.28, -6.49, 4.47], ["Zr", -17.34, -8.85, 4.42], ["Zr", -17.32, -19.34, 2.04], ["Zr", -15.24, -6.47, 8.61], ["Zr", -15.22, -8.81, 10.91], ["Zr", -17.31, -8.69, 8.66], ["Zr", -15.36, -2.19, 0.29], ["Zr", -17.34, -4.38, 0.23], ["Zr", -17.37, -15.11, -2.14], ["Zr", -15.25, -15.22, -4.51], ["Zr", -15.11, -17.29, -2.23], ["Zr", -17.41, -4.3, 4.13], ["Zr", -0.02, -10.7, -6.47], ["Zr", -15.13, -19.49, 4.26], ["Zr", -15.24, -12.9, -6.52], ["Zr", -0.01, -21.58, 4.34]]}, "notes_on_the_results": {"doubts": ["A cell changed its shape by 6%, which a film's surroundings might not allow."]}, "run_times": ["relaxations with the learned potential PET-MAD, and not DFT, 4 runs (208 atoms): 20 to 115 s each on 4 vCPUs (AMD EPYC, Intel Xeon).", "PBEsol relaxation, in VASP, 9 runs (208 atoms): 1,164 to 20,699 s each on 32 vCPUs (AMD EPYC, Intel Xeon).", "r²SCAN single point with optical matrix elements, in VASP, 6 runs (208 atoms): 4,201 to 10,976 s each on 32 vCPUs (AMD EPYC, Intel Xeon).", "PBEsol single point with optical matrix elements, in VASP, 6 runs (208 atoms): 3,017 to 8,101 s each on 32 vCPUs (AMD EPYC).", "LDA single point with optical matrix elements, in VASP, 6 runs (208 atoms): 4,291 to 7,124 s each on 32 vCPUs (AMD EPYC)."]}